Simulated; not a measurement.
{"formula": "CdZn4Te4Se", "space_group": "Imm2", "property": "lattice thermal conductivity", "of": {"temperature_K": 600}, "method": {"name": "the phonons' Boltzmann equation with three-phonon, four-phonon and isotope scattering, and wave-like tunnelling between branches, on forces from r²SCAN+rVV10", "program": "The DFT code, phono3py 4.13 and FourPhonon 1.3, with our own scripts for the force constants", "known_error": "In our tests near 300 K, some in PBEsol, crystals that were too anharmonic for this method or had imaginary modes came out at 0.3 to 4 times the measured value."}, "notes": ["Cd and Zn are ordered here on sites with like surroundings, over which a real sample may mix them at random. The conductivity is the ordered model's. Scattering by disorder is left out, so the disordered alloy's may be several times lower, above all where it mixes unlike masses.", "An element's sites are numbered in the order in which the structure lists them.", "Wavevectors q are in the reciprocal axes of the conventional cell. After ≡ comes the shortest equivalent one.", "The values leave out spin–orbit coupling.", "The remaining notes are on the crystal's structure and ground state.", "The gap in r²SCAN+rVV10 is typically 20 to 30% too narrow, by our tests.", "With spin–orbit coupling a gap in r²SCAN+rVV10 is usually too narrow, so it needn't be nearer the real one than the gap without."], "caution": "Some of these results are doubtful; see the notes after them.", "structure": {"cell": {"a": 4.304, "b": 21.417, "c": 6.097}, "sites": [["Cd", "2a", 0, 0, 0], ["Zn", "4d", 0, 0.2029, 0.0334], ["Zn", "4d", 0, 0.4032, 0.0313], ["Te", "4d", 0, 0.1029, 0.2845], ["Te", "4d", 0, 0.3027, 0.2844], ["Se", "2b", 0, 0.5, 0.2459]], "relaxed_in": "r²SCAN+rVV10", "starting_structure": "a calculated one, made by putting other elements into a structure from the Materials Project or the Crystallography Open Database and relaxing it with the learned potential PET-OMat"}, "values": {"conductivity_W_per_m_K": null}, "ground_state": {"method": "r²SCAN+rVV10", "program": "dft", "energy_above_hull_meV_per_atom": 13, "magnetic_order": "none"}, "notes_on_the_results": {"notes": ["The conductivity isn't settled, since in displacements as large as thermal motion's at 600 K the cubic forces are 31.5% of the harmonic ones, and we trust force constants of the lattice at rest only up to 30%. Its phonons' widths are on average 3.4% of their frequencies. The fitted force constants give no imaginary phonon.", "The solution itself came to 3.34 W/(m K), as a mean over directions. That and the figures below may be far off, and count as no values. In our tests, crystals that were too anharmonic mostly came out at 0.4 to 0.9 times their measured conductivities, but CuI at 4 times. The force constants were fitted to the forces in 142 randomly displaced supercells, with Born charges found by perturbation theory with r²SCAN.", "By direction, the solution came to 3.77 W/(m K) along a, 2.95 along b and 3.30 along c.", "The heat capacity is 1.46 MJ/(m³ K). In displacements as large as classical thermal motion's, the cubic forces are 31% of the harmonic ones. The strongest bonds set that figure, which says little of a loosely held atom. Over all the modes, most of which carry little heat, the phonons' widths are on average 3.4% of their frequencies, and would be 1.7% without four-phonon scattering. Four-phonon collisions make 28% of the scattering of those that carry the heat.", "Half of the heat is carried by phonons below 29 cm⁻¹, and nine tenths below 79, in a spectrum that reaches 226. Half is carried by free paths of over 95 nm, in modes that hold 0.60% of the heat capacity. Half is carried by phonons that are faster than 2.0 km/s, and half by those that live longer than 40 ps. These medians follow whichever modes still carry the heat, so more scattering can raise them.", "By frequency, 24% of the heat is carried below 20 cm⁻¹, and from there, in steps of 10 cm⁻¹, the shares are 30, 16, 7, 5, 4, 3, 3 and 2%, with 4% above 100. By branch, counted from the lowest at each wavevector, the first 6 carry 25, 25, 22, 4, 2 and 2%, and the other 24 together 20%.", "These are the 8 modes with the largest shares of the heat on this mesh of 990 wavevectors, each with its number of equivalent wavevectors, its frequency, speed and lifetime, and their joint share: branch 3 at q = (1/15, 0, 0), ×2, 20 cm⁻¹, 3.8 km/s, 150 ps, 3.8%; branch 3 at q = (0, 1/3, 0), ×2, 20 cm⁻¹, 3.8 km/s, 120 ps, 3.0%; branch 3 at q = (1/15, 1/3, 0), ×4, 26 cm⁻¹, 3.5 km/s, 70 ps, 2.5%; branch 3 at q = (0, 0, 1/11), ×2, 18 cm⁻¹, 3.5 km/s, 120 ps, 2.5%; branch 3 at q = (1/15, 1/3, 1/11), ×8, 33 cm⁻¹, 3.5 km/s, 35 ps, 2.4%; branch 3 at q = (0, 1/3, 1/11), ×4, 29 cm⁻¹, 4.0 km/s, 42 ps, 2.0%; branch 3 at q = (1/15, 0, 1/11), ×4, 29 cm⁻¹, 4.0 km/s, 43 ps, 2.0%; branch 2 at q = (1/15, 1/3, 0), ×4, 16 cm⁻¹, 2.1 km/s, 140 ps, 1.9%. The modes nearest Γ also stand for the longer waves that the mesh misses, so their shares, and those of the lowest frequencies, depend on the mesh. The four-phonon rates are sampled at random, so the lifetime and share of a mode that is scattered mostly that way can be far off.", "It would be 41% higher without four-phonon scattering, 1% higher with one isotope of each element, and the same by relaxation times, which treat every collision as resisting the flow. Tunnelling between modes gives 6% of it, or 0.19 W/(m K), which is left out of the shares of the heat above. Our own correction for the longest sound waves, which phono3py's mesh samples poorly, gives 13% of the conductivity. In grains of 100 nm, whose walls scatter every phonon, it is 1.93 W/(m K), or 58% as much. Of the heat in those grains, tunnelling aside, half is carried below 40 cm⁻¹ and nine tenths below 93, and the lowest three branches carry 54%. With the bulk crystal's tunnelling, the conductivity within such a grain is 2.29 W/(m K) along a, 1.64 along b and 1.87 along c. Tunnelling isn't calculated again for the mean values without four-phonon scattering, with one isotope of each element and in grains, but is held at 0.19 W/(m K).", "By the fitted force constants, the lowest optical mode at Γ is 40 cm⁻¹, moving the atoms mostly along a, with 45% of its kinetic energy on Cd, 22% on Te (22% on Te2), 20% on Se and 13% on Zn (13% on Zn1); and the lowest mode of the waves that double the cell, at the zone-boundary point q = (0, 0, 1) ≡ (0, 1, 0), is 22 cm⁻¹, moving the atoms mostly along a, with 66% of its kinetic energy on Te (44% on Te2 and 22% on Te1) and 34% on Zn (23% on Zn1 and 11% on Zn2). Under 40 cm⁻¹ the fit can be off by tens of cm⁻¹, and can hide a weak instability.", "A separate calculation of its harmonic spectrum, by frozen waves, found no imaginary mode at its own wavevectors."]}, "run_times": {"this_property": ["Drawing of randomly displaced supercells: 1 s on 4 vCPUs (AMD EPYC).", "r²SCAN+rVV10 single point, 146 runs: from 8 s (30 atoms, 8 k-points) to 41 s (50 atoms, 16 k-points) on 16 vCPUs (AMD EPYC), summing to 43 min.", "r²SCAN DFPT permittivity and Born charges with their ground state (10 atoms, 64 k-points, 432-point k-mesh for the density and further k-points of its own for the field's response): 1.7 min on 16 vCPUs (AMD EPYC).", "phono3py and FourPhonon, phonon Boltzmann transport with three-phonon scattering and randomly sampled four-phonon processes, after a fit of force constants to given forces (10 atoms, 990 three-phonon q-points): 3.6 min on 16 vCPUs (AMD EPYC).", "Together these used 13 vCPU-hours."]}}